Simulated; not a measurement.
{"formula": "CeRu4P12", "space_group": "Im-3", "property": "each d shell's own U and V, and the gap and moments with them", "method": {"name": "linear response for U and V, starting from the crystal as relaxed in r²SCAN", "program": "dft", "settings": {"element": "Ru"}, "run_in": "PBEsol+U+V", "as_run": ["The DFT code calculated U and V by linear response in PBEsol, starting from the ground state's magnetic order and with no atom moved, and repeated that until they were self-consistent."], "by_quantity": ["band gap, spin moment of Ce: PBEsol with its own U and V"], "in_general": "U, the repulsion within a d shell, and V, that with the ligands' p shells, come from their occupations' response to shifted levels, self-consistently in PBEsol, on the ground state's structure and magnetic order. A U belongs to its functional and orbitals, here the 2+ ions'. Gaps missed measured ones by 0.7 eV on average. A 3d oxide's valence top can be falsely O p, as in LiCoO₂. The DFT code calculates the states, their responses and each U and V. Our own scripts take means, gaps and orbitals' shares from its outputs, and the middle of any V that it gives only as a range.", "caveats": ["The f shell of Ce gets no U, so a gap that ends in f states comes out too narrow.", "U and V are calculated, but the orbitals on which they act were chosen here partly for giving gaps nearer to some measured ones, perhaps including this crystal's."]}, "notes": ["The f shell of Ce gets no U, so a gap that ends in f states comes out too narrow."], "values": {"mean_U_by_linear_response_in_eV": 5.6, "mean_V_to_the_ligands_by_linear_response_in_eV": 0.58, "band_gap_by_PBEsol+U+V_in_eV": 0.08, "largest_moment_of_an_atom_by_PBEsol+U+V_in_μB": 0.0, "d_share_of_the_valence-band_top_by_PBEsol+U+V_in_%": 3}, "structure": {"cell": {"a": 8.065}, "sites": [["Ce", "2a", 0, 0, 0], ["Ru", "8c", 0.25, 0.25, 0.25], ["P", "24g", 0, 0.1436, 0.3567]], "relaxed_in": "r²SCAN", "starting_structure": "a calculated one from the Materials Project"}, "notes_on_the_results": {"notes": ["The DFT code calculated U and V by linear response in PBEsol, starting from the ground state's magnetic order and with no atom moved, and repeated that until they were self-consistent.", "U: Ru 5.60 eV. V: Ru–P 0.58 eV at 2.35 Å.", "Raising the d levels of one Ru atom drives electrons out of its shell at 0.519 per eV with the potential held, and at 0.142 once the other electrons have responded. U is roughly the difference of those two rates' reciprocals.", "Occupations of the natural d orbitals, out of 1: Ru, 7.20 electrons, 0.87 × 2, 0.78, 0.54 × 2 of each spin.", "Band gap: U and V give 0.08 eV, the same U alone gives none, and plain PBEsol gives 0.13 eV.", "Within 0.3 eV of the k-mesh's band edges, the valence band is 42% P p, 3% Ru d and 56% other orbitals, and the conduction band 4% P p and 94% other orbitals. Here d is counted on the 2+ ions' orbitals, and the other orbitals are all the rest, such as s bands and the other cations' empty shells.", "With U and V the ground state's moments have vanished."]}, "run_times": {"this_calculation": ["PBEsol+U+V self-consistent Hubbard parameters by DFPT with ground states and bands (34 atoms, 3×3×3 k-mesh, 1×1×1 q-mesh, spin-polarised): 16 min on 32 vCPUs (Intel Xeon)."]}}